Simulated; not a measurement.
{"material": "amorphous Ta₇₂Zr₂₈ oxide", "family": "amorphous high-κ oxides", "design": {"base": "Ta", "second": "Zr", "second_percent": 28, "third": null, "third_percent": 0, "fourth": null, "fourth_percent": 0, "nitrogen": 0}, "nominal_atomic_percent": {"O": 70.24, "Ta": 21.43, "Zr": 8.33}, "method": "One cell of this glass, which learned potentials quenched from the melt and DFT then relaxed. One cell's values scatter about the glass's. Springs kept the hot anions from pairing. So fast a quench leaves more disorder than a real glass has, and the composition may really crystallise or unmix. VASP then calculated the cells in r²SCAN+rVV10 at one k-point, without spin. A cell counts as relaxed if no force is over 0.15 eV/Å. A learned potential proposes how the ions follow a strain or a field, and directions in which it slides are pinned. That can leave one cell's modulus a fifth too high. The moduli are Voigt's averages, an upper bound. Neighbours are counted within 1.32 times the cation's usual distance to its three nearest anions, and their means are over the cations. The mean bond length averages each kind of bond's median. The formation energy is from the elements' crystals and molecules, whose runs had their own cutoff and k-meshes, with no correction. The electrons' responses are plain r²SCAN's. The spectrum is of independent electrons on a finer mesh, with the empty bands raised by HSE06's shift. Tauc's line is fitted where α is 30,000 to 200,000 per cm, and no gap is given where it ends well below the cells' lowest transitions. The index is at 633 nm, from ε∞ in a finite field, with that spectrum's dispersion.", "check_against_measurements": {"summary": "Against measurements on dense films and bulk glasses of oxides and oxynitrides, this method's mean error, and its root-mean-square error in a change, were: density 1% low and 5% (45 cases); Young's modulus 18% low and 21% (29 cases); index 1% high and 3% (34 cases); dielectric constant κ 3% low and 37% (76 cases); Tauc gap 13% low and 23% (31 cases, and 1 with no value). Over amorphous materials of all sorts, they were 1% high and 2% for 50 bond lengths, and 1% high and 13% for 53 coordination numbers. No formation energy or thermal conductivity was compared.", "properties": {"density": {"bar": "met", "least_change_taken_as_resolved": "12%"}, "Young's modulus": {"bar": "missed, with an error in a change of 21% (23% among films), against a bar of 11% and 64% for predicting no change", "least_change_taken_as_resolved": "26%"}, "refractive index": {"bar": "missed, with an error in a change of 4.1% among films, against a bar of 3.5% and 19% for predicting no change", "least_change_taken_as_resolved": "7%"}, "dielectric constant κ": {"bar": "missed, with an error in a change of 37% (45% among films), against a bar of 15% and 90% for predicting no change", "least_change_taken_as_resolved": "57%"}, "Tauc gap": {"bar": "missed, with an error in a change of 23%, against a bar of 9% and 39% for predicting no change", "least_change_taken_as_resolved": "26%"}, "mean bond length": {"bar": "missed, with an error in a change of 2.7% among films, against a bar of 2% and 22% for predicting no change", "least_change_taken_as_resolved": "4%"}, "mean coordination number": {"bar": "missed, with an error in a change of 13% (15% among films), against a bar of 10% and 69% for predicting no change", "least_change_taken_as_resolved": "17%"}}}, "atoms_in_the_cell": {"O": 73, "Ta": 22, "Zr": 9}, "density_g_per_cm3": 6.934, "youngs_modulus_gpa": 86.058, "mean_coordination": 5.71, "mean_bond_length_angstrom": 2.006, "formation_energy_ev_per_atom": -3.182, "bulk_modulus_gpa": 67.017, "shear_modulus_gpa": 33.46, "failures": [], "structure_from_the_learned_potential": {"cubic_cell_side_angstrom": 11.332, "positions_angstrom": {"O": [[2.14, 9.071, 5.041], [11.188, 3.918, 2.744], [2.999, 3.862, 10.582], [9.316, 9.015, 9.566], [6.295, 9.167, 5.361], [4.334, 4.134, 3.42], [3.239, 6.868, 4.211], [0.728, 2.408, 10.461], [8.985, 3.425, 5.884], [11.151, 1.406, 1.594], [2.401, 5.474, 2.176], [1.209, 9.692, 2.568], [9.436, 7.672, 2.435], [5.088, 7.949, 11.253], [5.459, 9.517, 8.986], [6.639, 3.707, 10.794], [4.362, 2.879, 8.662], [2.104, 2.891, 1.584], [10.371, 5.056, 7.715], [8.158, 5.77, 1.034], [4.49, 6.211, 9.203], [4.868, 7.039, 6.338], [10.066, 1.843, 4.134], [7.497, 7.397, 9.988], [7.344, 9.617, 11.265], [8.468, 7.329, 4.949], [0.979, 7.091, 6.495], [10.894, 5.484, 5.231], [5.732, 1.378, 3.788], [0.918, 10.823, 11.312], [10.031, 6.789, 10.539], [6.921, 7.866, 1.922], [1.693, 3.514, 7.891], [9.641, 0.232, 10.4], [7.008, 2.939, 7.945], [8.71, 4.834, 9.5], [9.586, 2.381, 8.42], [2.755, 5.467, 6.293], [0.465, 7.471, 3.414], [8.76, 4.679, 3.566], [7.897, 11.288, 4.77], [2.981, 9.382, 10.669], [9.459, 2.94, 0.473], [5.953, 10.317, 2.902], [5.747, 0.768, 6.467], [0.249, 4.846, 0.129], [3.13, 0.988, 10.489], [1.451, 7.335, 0.699], [2.986, 0.088, 2.256], [10.007, 7.86, 7.188], [4.011, 10.789, 4.764], [7.528, 1.169, 1.348], [1.226, 5.85, 8.902], [10.23, 9.265, 0.66], [9.706, 10.811, 2.652], [7.796, 5.726, 7.223], [0.679, 8.339, 9.727], [5.615, 4.009, 6.048], [0.561, 3.358, 5.764], [6.24, 6.275, 4.371], [3.536, 2.45, 5.994], [11.209, 10.89, 8.592], [2.028, 1.096, 7.958], [3.084, 8.462, 7.695], [10.475, 9.522, 4.557], [1.427, 0.64, 4.945], [9.963, 0.321, 6.511], [3.718, 8.475, 2.219], [7.851, 11.059, 8.482], [4.717, 5.19, 0.662], [4.716, 2.459, 1.18], [4.863, 10.676, 0.621], [7.445, 8.243, 7.656]], "Ta": [[2.788, 10.926, 0.315], [0.844, 5.11, 7.062], [7.272, 9.414, 9.334], [11.064, 9.835, 10.146], [8.588, 3.969, 7.568], [5.916, 11.118, 4.743], [1.827, 1.996, 6.357], [9.568, 0.548, 8.403], [3.71, 3.983, 1.675], [10.732, 9.119, 2.566], [8.296, 4.297, 11.212], [6.713, 7.525, 6.005], [10.246, 3.849, 4.366], [2.788, 7.596, 6.102], [2.363, 10.659, 3.939], [5.374, 8.933, 1.42], [9.684, 0.107, 4.658], [5.352, 2.504, 7.084], [2.175, 7.234, 2.542], [0.558, 6.472, 10.565], [2.28, 2.441, 9.513], [0.353, 3.11, 1.064]], "Zr": [[5.684, 0.87, 1.845], [8.977, 6.901, 8.574], [7.874, 6.417, 3.159], [4.835, 4.549, 10.09], [4.069, 8.179, 9.469], [9.393, 0.78, 0.953], [10.529, 7.545, 5.383], [4.472, 5.274, 5.017], [8.519, 7.93, 0.37]]}}, "structure_relaxed_by_dft": {"cubic_cell_side_angstrom": 11.265, "positions_angstrom": {"O": [[2.157, 8.95, 4.938], [11.155, 3.894, 2.731], [2.997, 3.858, 10.561], [9.253, 8.969, 9.535], [6.206, 9.062, 5.356], [4.273, 4.029, 3.371], [3.253, 6.767, 4.173], [0.722, 2.376, 10.389], [8.896, 3.418, 5.85], [11.087, 1.327, 1.608], [2.392, 5.456, 2.139], [1.262, 9.61, 2.47], [9.406, 7.635, 2.395], [5.06, 7.903, 11.176], [5.386, 9.501, 8.958], [6.638, 3.648, 10.806], [4.293, 2.884, 8.608], [2.08, 2.824, 1.561], [10.254, 5.098, 7.667], [8.118, 5.758, 1.018], [4.462, 6.175, 9.136], [4.83, 6.904, 6.318], [9.942, 1.846, 4.036], [7.428, 7.399, 9.935], [7.289, 9.617, 11.221], [8.417, 7.293, 4.904], [0.976, 7.04, 6.474], [10.822, 5.461, 5.2], [5.76, 1.371, 3.837], [0.919, 10.797, 11.198], [9.975, 6.764, 10.476], [6.908, 7.846, 1.902], [1.613, 3.435, 7.831], [9.609, 0.262, 10.315], [6.922, 2.941, 7.979], [8.582, 4.862, 9.431], [9.523, 2.459, 8.411], [2.716, 5.378, 6.243], [0.46, 7.433, 3.394], [8.692, 4.629, 3.498], [7.886, 11.145, 4.853], [2.958, 9.328, 10.656], [9.434, 2.873, 0.474], [5.922, 10.25, 2.918], [5.716, 0.712, 6.495], [0.185, 4.791, 0.117], [3.138, 0.995, 10.442], [1.449, 7.283, 0.695], [3.024, 0.143, 2.287], [9.942, 7.89, 7.146], [3.97, 10.768, 4.794], [7.484, 1.19, 1.384], [1.237, 5.767, 8.838], [10.171, 9.3, 0.647], [9.597, 10.707, 2.676], [7.683, 5.747, 7.146], [0.715, 8.275, 9.644], [5.659, 3.911, 5.961], [0.511, 3.326, 5.72], [6.195, 6.189, 4.338], [3.496, 2.447, 5.943], [11.144, 10.822, 8.484], [2.067, 1.052, 7.918], [3.103, 8.448, 7.599], [10.505, 9.493, 4.537], [1.343, 0.598, 4.907], [9.987, 0.472, 6.471], [3.717, 8.472, 2.224], [7.827, 11.019, 8.383], [4.722, 5.193, 0.646], [4.695, 2.461, 1.118], [4.847, 10.658, 0.617], [7.391, 8.239, 7.613]], "Ta": [[2.769, 10.884, 0.357], [0.804, 5.057, 6.989], [7.2, 9.404, 9.265], [11.022, 9.784, 10.044], [8.492, 3.971, 7.532], [5.91, 11.0, 4.765], [1.79, 1.946, 6.326], [9.522, 0.613, 8.362], [3.65, 3.972, 1.609], [10.688, 9.063, 2.539], [8.296, 4.267, 11.158], [6.677, 7.402, 5.992], [10.17, 3.809, 4.324], [2.799, 7.498, 6.054], [2.362, 10.591, 3.921], [5.378, 8.921, 1.386], [9.663, 0.113, 4.655], [5.306, 2.456, 7.046], [2.187, 7.23, 2.54], [0.566, 6.406, 10.494], [2.289, 2.429, 9.453], [0.317, 3.045, 1.046]], "Zr": [[5.638, 0.915, 1.889], [8.917, 6.905, 8.52], [7.813, 6.37, 3.117], [4.857, 4.517, 10.031], [3.998, 8.134, 9.413], [9.318, 0.702, 0.971], [10.479, 7.518, 5.359], [4.446, 5.141, 4.971], [8.481, 7.92, 0.354]]}}, "run_times": ["melt and quench on the learned potential PET-MAD-S 1.6 (with VASP's single points, to correct its pressure), 6 runs (101 to 104 atoms): 5,235 to 8,235 s each on 4 vCPUs (AMD EPYC).", "r²SCAN+rVV10 relaxation in VASP, 6 runs (101 to 104 atoms): 386 to 1,974 s each on 16 vCPUs (AMD EPYC, Intel Xeon).", "r²SCAN response to a field in VASP, 4 runs (101 to 104 atoms): 1,410 to 3,928 s each on 16 vCPUs (AMD EPYC, Intel Xeon).", "r²SCAN+rVV10 force constants in VASP, 4 runs (101 to 104 atoms): 585 to 1,125 s each on 16 vCPUs (AMD EPYC, Intel Xeon).", "r²SCAN+rVV10 elastic constants in VASP, 6 runs (101 to 104 atoms): 1,216 to 1,996 s each on 16 vCPUs (AMD EPYC, Intel Xeon).", "HSE06 levels in VASP, 4 runs (101 to 104 atoms): 369 to 467 s each on 16 vCPUs (AMD EPYC).", "r²SCAN optical spectrum in VASP, 4 runs (101 to 104 atoms): 696 to 1,322 s each on 16 vCPUs (AMD EPYC, Intel Xeon)."]}